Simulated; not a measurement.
{"formula": "MoNiIr2", "space_group": "Pmmn", "property": "Bader charges", "method": {"name": "r²SCAN, with Bader's analysis of the density", "program": "our DFT code", "known_error": "In our tests on over 100 crystals, our DFT code's and VASP's mean charges of an element differed by 0.01 e in the median, and by about 0.3 e at most, in perchlorates, where our DFT code's match a calculation with all the electrons."}, "notes": ["A Bader charge is not an oxidation state: in a salt it's usually smaller, and in an alloy it also counts how the atoms share the space.", "Our own script averages the atoms' charges, and gives any maximum of the density on a bond between two like atoms of a non-metal or metalloid to those atoms.", "Electrons between the atoms, as in an electride, count as an atom's unless the density has a maximum there.", "The values leave out spin–orbit coupling."], "structure": {"origin_choice": 2, "cell": {"a": 4.278, "b": 5.43, "c": 4.678}, "sites": [["Mo", "2a", 0.25, 0.25, 0.1613], ["Ni", "2b", 0.25, 0.75, 0.1643], ["Ir", "4e", 0.25, 0.0048, 0.6777]], "relaxed_in": "r²SCAN", "starting_structure": "a calculated one from the Alexandria database"}, "values": {"mean_charges_e": {"Mo": 1.13, "Ni": 0.06, "Ir": -0.6}, "mean_basin_volumes_Å3": {"Mo": 11.8, "Ni": 10.2, "Ir": 16.2}}, "ground_state": {"method": "r²SCAN", "program": "our DFT code", "energy_above_hull_meV_per_atom": 0, "magnetic_order": "none"}, "run_times": {"this_property": ["Our DFT code, r²SCAN single point with Bader charges (8 atoms, 864 k-points): 34 s on 4 vCPUs (AMD EPYC)."]}}